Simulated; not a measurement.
{"formula": "GaSeS", "space_group": "P1", "property": "Bader charges", "method": {"name": "r²SCAN+rVV10, with Bader's analysis of the density", "program": "our DFT code", "known_error": "In our tests on over 100 crystals, our DFT code's and VASP's mean charges of an element differed by 0.01 e in the median, and by about 0.3 e at most, in perchlorates, where our DFT code's match a calculation with all the electrons."}, "notes": ["Sites are numbered by element in the order of the structure's list, and are given only where an element's atoms differ by 0.05 e or more.", "A Bader charge is not an oxidation state: in a salt it's usually smaller, and in an alloy it also counts how the atoms share the space.", "Our own script averages the atoms' charges, and gives any maximum of the density on a bond between two like atoms of a non-metal or metalloid to those atoms.", "The remaining notes are on the crystal's structure and ground state.", "The gap in r²SCAN+rVV10 is typically 20 to 30% too narrow, by our tests."], "values": {"mean_charges_e": {"Ga": 1.2, "Se": -0.32, "S": -0.87}, "charges_of_unlike_sites_e": {"Ga1": 1.23, "Ga2": 1.17, "Se1": -0.4, "Se2": -0.25, "S1": -0.84, "S2": -0.91}, "mean_basin_volumes_Å3": {"Ga": 13.3, "Se": 28.8, "S": 27.8}}, "structure": {"cell": {"a": 3.754, "b": 5.849, "c": 6.846, "alpha": 70.49, "beta": 85.71, "gamma": 80.56}, "sites": [["Ga", "1a", 0, 0, 0], ["Ga", "1a", 0.3156, 0.5752, 0.7415], ["Se", "1a", 0.8247, 0.6757, 0.4974], ["Se", "1a", 0.9075, 0.091, 0.3173], ["S", "1a", 0.1682, 0.5984, 0.0521], ["S", "1a", 0.4832, 0.1596, 0.789]], "relaxed_in": "r²SCAN+rVV10", "starting_structure": "a calculated one from the Alexandria database"}, "ground_state": {"method": "r²SCAN+rVV10", "program": "our DFT code", "energy_above_hull_meV_per_atom": 92, "magnetic_order": "none"}, "run_times": {"this_property": ["Our DFT code, r²SCAN+rVV10 single point with Bader charges (6 atoms, 300 k-points): 12 s on 16 vCPUs (AMD EPYC)."]}}